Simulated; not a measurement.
{"formula": "NbNiGa", "space_group": "F-43m", "property": "Bader charges", "method": {"name": "r²SCAN, with Bader's analysis of the density", "program": "our DFT code", "known_error": "In our tests on over 100 crystals, our DFT code's and VASP's mean charges of an element differed by 0.01 e in the median, and by about 0.3 e at most, in perchlorates, where our DFT code's match a calculation with all the electrons."}, "notes": ["A Bader charge is not an oxidation state: in a salt it's usually smaller, and in an alloy it also counts how the atoms share the space.", "Our own script averages the atoms' charges, and gives any maximum of the density on a bond between two like atoms of a non-metal or metalloid to those atoms.", "The remaining notes are on the crystal's structure and ground state.", "In an intermetallic compound, boride, carbide or silicide of a transition metal, the gap in r²SCAN can be too wide as well as too narrow."], "structure": {"cell": {"a": 5.71}, "sites": [["Nb", "4a", 0, 0, 0], ["Ni", "4c", 0.25, 0.25, 0.25], ["Ga", "4b", 0.5, 0.5, 0.5]], "relaxed_in": "r²SCAN", "starting_structure": "a calculated one from the Alexandria database"}, "values": {"mean_charges_e": {"Nb": 1.26, "Ni": -1.11, "Ga": -0.15}, "mean_basin_volumes_Å3": {"Nb": 14.9, "Ni": 15.5, "Ga": 16.2}}, "ground_state": {"method": "r²SCAN", "program": "our DFT code", "energy_above_hull_meV_per_atom": 0, "magnetic_order": "none"}, "run_times": {"this_property": ["Our DFT code, r²SCAN single point with Bader charges (3 atoms, 9×9×9 k-mesh): 7 s on 4 vCPUs (AMD EPYC)."]}}